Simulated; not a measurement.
{"formula": "Sb2OS2", "space_group": "Cmc2_1", "property": "refractive index and optical absorption", "method": {"name": "r²SCAN+rVV10 by independent particles, moved to HSE06's gap, without excitons, local fields, phonons or spin–orbit coupling", "program": "dft", "known_error": "In our tests on 54 crystals with direct gaps over 1.2 eV, it missed the refractive index measured below the gap by 3% on average, while Abbe numbers were about a quarter too high, and absorption near the edge was often only half the measured."}, "notes": ["Local fields would lower the index and the absorption most for light polarised perpendicular to its layers. In our tests on four layered semiconductors, that index less the one within the layers was 0.2 to 0.6 too high, so a large birefringence may be half the real one, and a small one many times too small or of the wrong sign. If p, d or f levels of Sb form a band edge, spin–orbit coupling mixes them, which can shrink the spread between polarisations.", "The onsets share the error of HSE06's gap. In our tests on 150 semiconductors to which it gave 1 to 4 eV, HSE06 missed the measured gap by 0.3 eV on average, and was up to about 1 eV too narrow in ionic ones.", "Coordinates of k are in the reciprocal axes of the conventional cell.", "The remaining notes are on the crystal's structure and ground state.", "Without spin–orbit coupling, a narrow gap in r²SCAN+rVV10 of a compound of Sb, Te, Hg or Tl can be too wide as well as too narrow."], "caution": "Some of these results are doubtful; see the notes after them.", "structure": {"cell": {"a": 3.825, "b": 15.995, "c": 6.991}, "sites": [["Sb", "4a", 0, 0.0709, 0], ["Sb", "4a", 0, 0.3425, 0.1204], ["O", "4a", 0, 0.1052, 0.7084], ["S", "4a", 0, 0.3073, 0.4821], ["S", "4a", 0, 0.4695, 0.8745]], "relaxed_in": "r²SCAN+rVV10", "starting_structure": "a calculated one from the Alexandria database"}, "values": {"refractive_index_at_long_wavelengths": 3.31, "electronic_permittivity": 11.0, "refractive_index_at_589_nm": 4.07, "refractive_index_at_589_nm_by_polarisation": {"along a": 4.44, "along b": 4.16, "along c": 3.56}, "birefringence_at_long_wavelengths": 0.482, "birefringence_at_589_nm": 0.88, "abbe_number": null, "onset_of_direct_absorption_at_1_per_μm_eV": 1.15, "onset_above_band_gap_eV": 0.08, "onset_of_direct_absorption_at_10_per_μm_eV": 2.31, "direct_absorption_at_589_nm_per_μm": 4.1, "efficiency_of_an_ideal_solar_cell_0.5_μm_thick_by_direct_absorption_percent": 26.7}, "measured": ["Measured on Sb2S2O (kermesite, P-1): refractive index 2.75 (at 589 nm, anisotropic crystal)."], "ground_state": {"method": "r²SCAN+rVV10", "program": "dft", "energy_above_hull_meV_per_atom": 102, "magnetic_order": "none"}, "notes_on_the_results": {"notes": ["Every transition is moved up by 0.33 eV, which makes the least direct gap 1.07 eV, as in HSE06. That is also its band gap.", "The transition across r²SCAN+rVV10's least direct gap, at the zone-boundary point k = (0, 1, 0), is allowed: its Kane energy 2|p|²/m is 1.31 eV, as a mean over polarisations (0.00 along a, 3.9 along b and 0.00 along c).", "Some polarisation reaches 1 per μm at 1.08 eV, and at 1.83 eV all of them do, a spread of 0.75 eV. By axis, it is first reached at 1.68 eV along a, 1.08 eV along b and 1.83 eV along c.", "Up to 8 eV, the mean ε₂, smoothed by 0.1 eV, has peaks of 15 at 3.2 eV and 16 at 4.6 eV.", "Light of 589 nm lies above the direct gap, so the index there is the real part of a complex one, which we haven't tested and which can change fast with the wavelength. The mean index rises by 0.4655 from 656 to 486 nm, for an Abbe number of 6.6, which doesn't count, since the crystal absorbs at or near those wavelengths.", "Sunlight (AM1.5G) offers 45.0 mA/cm² above the band gap of 1.07 eV, of which a film 500 nm thick on a mirror, with no reflection at its front, absorbs 37.6. With only the radiative loss of a perfect absorber with that gap, a film's efficiency would be 26.7%.", "The remaining notes are on the crystal's structure and ground state.", "The crystal lies 102 meV per atom above another structure of this formula, a measured one (COD 9009342) in space group P-1."]}, "run_times": {"this_property": ["HSE06 single point with band energies (10 atoms, 80 k-points, bands at 1 k-point): 27 s on 16 vCPUs (Intel Xeon).", "r²SCAN+rVV10 single point with independent-particle optics (10 atoms, 162 k-points, 89 bands, k·p interpolation between the k-points): 67 s on 4 vCPUs (Intel Xeon).", "r²SCAN+rVV10 single point with independent-particle optics (10 atoms, 162 k-points, 1 k-point for the optics, 15 empty bands): 48 s on 4 vCPUs (Intel Xeon).", "Together these used 15 vCPU-minutes."]}}